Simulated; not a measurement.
{"formula": "Fr2InGaI6", "space_group": "Fm-3m", "property": "spin–orbit splittings at the band edges", "method": {"name": "r²SCAN with spin–orbit coupling", "program": "dft", "known_error": "In our tests on 11 semiconductors with no atom heavier than tellurium, r²SCAN's split-off energies were typically 5% under the measured ones (in Carrier and Wei, arXiv:cond-mat/0403409), while its gaps are usually too narrow, and its spin splittings have had only one test against measurement (Sakano et al., arXiv:1205.3005)."}, "notes": ["The bands, and so the gap, were made self-consistent with spin–orbit coupling, with no atom moved.", "The crystal has an inversion, which with time reversal keeps every level twofold, so no band's spins are split.", "The remaining notes are on the crystal's structure and ground state.", "Nearly all the compounds of Fr from which the hull is built are copies of like elements' compounds, so a missing competing phase is likelier than usual."], "caution": "The crystal's structure or ground state is in some doubt; see the notes after the results.", "values": {"r²SCAN_gap_without_the_coupling_eV": 0.23, "r²SCAN_gap_with_the_coupling_eV": 0.22, "valence_top_at": "W", "conduction_bottom_at": "L", "valence_spin_splitting_meV": 0, "valence_spin_splitting_coefficient_α_eV_Å": 0, "conduction_spin_splitting_meV": 0, "conduction_spin_splitting_coefficient_α_eV_Å": 0}, "structure": {"cell": {"a": 11.958}, "sites": [["Fr", "8c", 0.25, 0.25, 0.25], ["In", "4a", 0, 0, 0], ["Ga", "4b", 0.5, 0.5, 0.5], ["I", "24e", 0.2454, 0, 0]], "relaxed_in": "r²SCAN+rVV10", "starting_structure": "a guess, made by putting other elements into another crystal's structure, with its cell estimated from like compounds, by learned potentials and a fit to DFT's volumes"}, "ground_state": {"method": "r²SCAN+rVV10", "program": "dft", "energy_above_hull_meV_per_atom": 42, "magnetic_order": "none"}, "notes_on_the_results": {"notes": ["Without the coupling, neither edge is a threefold level that lies clear of the other bands, so no split-off energy is given.", "The remaining notes are on the crystal's structure and ground state.", "In r²SCAN+rVV10, a gap as narrow as this crystal's is often half the real one, or less."]}, "run_times": {"this_property": ["r²SCAN single point, 2 runs (10 atoms): 12 s (3×3×3 k-mesh) and 21 s (5×5×5 k-mesh) on 4 vCPUs (Intel Xeon).", "r²SCAN single point with band energies, 5 runs (10 atoms, 4×4×4 k-mesh): from 20 s (bands at 9 k-points) to 68 s (bands at 34 k-points) on 4 vCPUs (Intel Xeon), summing to 3.2 min.", "r²SCAN+SOC single point with band energies (10 atoms, 4×4×4 k-mesh, with a search for the band edges over many further k-points): 4.8 min on 16 vCPUs (Intel Xeon).", "Together these used 92 vCPU-minutes."]}}